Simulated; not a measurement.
{"formula": "Cs2CaAg2(SCN)6·2H2O", "space_group": "P2_1/c", "property": "Bader charges", "method": {"name": "r²SCAN+rVV10, with Bader's analysis of the density", "program": "our DFT code", "known_error": "In our tests on over 100 crystals, our DFT code's and VASP's mean charges of an element differed by 0.01 e in the median, and by about 0.3 e at most, in perchlorates, where our DFT code's match a calculation with all the electrons."}, "notes": ["A Bader charge is not an oxidation state: in a salt it's usually smaller, and in an alloy it also counts how the atoms share the space.", "Our own script averages the atoms' charges, and gives any maximum of the density on a bond between two like atoms of a non-metal or metalloid to those atoms.", "The remaining notes are on the crystal's structure and ground state.", "r²SCAN+rVV10 puts Cu's and Ag's filled d levels too high, so such a compound's gap is typically 0.6 to 1.1 eV too narrow, and can close."], "structure": {"cell": {"a": 7.78, "b": 18.931, "c": 7.557, "beta": 94.67}, "sites": [["Cs", "4e", 0.2448, 0.1109, 0.4823], ["Ag", "4e", 0.2777, 0.7176, 0.9786], ["Ca", "2a", 0, 0, 0], ["C", "4e", 0.0017, 0.6778, 0.6393], ["C", "4e", 0.1884, 0.562, 0.12], ["C", "4e", 0.4706, 0.1523, 0.9625], ["O", "4e", 0.2941, 0.0153, 0.1059], ["N", "4e", 0.0359, 0.12, 0.9027], ["N", "4e", 0.0998, 0.5431, 0.2294], ["N", "4e", 0.4759, 0.1038, 0.8655], ["H", "4e", 0.3691, 0.5256, 0.6316], ["H", "4e", 0.3521, 0.0435, 0.0207], ["S", "4e", 0.0541, 0.7419, 0.2053], ["S", "4e", 0.3053, 0.5844, 0.9596], ["S", "4e", 0.4574, 0.2174, 0.1036]], "relaxed_in": "r²SCAN+rVV10", "starting_structure": "a measured one from the Crystallography Open Database"}, "values": {"mean_charges_e": {"Cs": 0.88, "Ag": 0.46, "Ca": 1.67, "C": 0.54, "O": -1.27, "N": -1.43, "H": 0.62, "S": 0.18}, "mean_basin_volumes_Å3": {"Cs": 38.1, "Ag": 22.1, "Ca": 12.3, "C": 11.4, "O": 19.9, "N": 21.7, "H": 1.9, "S": 28.3}}, "ground_state": {"method": "r²SCAN+rVV10", "program": "our DFT code", "energy_above_hull_meV_per_atom": 158, "magnetic_order": "none"}, "run_times": {"this_property": ["Our DFT code, r²SCAN+rVV10 single point with Bader charges (58 atoms, 36 k-points): 63 s on 16 vCPUs (AMD EPYC)."]}}